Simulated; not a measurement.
{"formula": "AgMnIrCl6", "space_group": "P-31c", "property": "refractive index and optical absorption", "method": {"name": "r²SCAN+U by independent particles, moved to HSE06's gap, without excitons, local fields, phonons or spin–orbit coupling", "program": "dft", "known_error": "We have no test on magnets, and in our tests on 54 other crystals with direct gaps over 1.2 eV, it missed the refractive index measured below the gap by 3% on average."}, "notes": ["In a magnet one shift for all transitions is crude, and those within an ion's own shell, which colour many such crystals, are missing. If p, d or f levels of Ir form a band edge, spin–orbit coupling mixes them, which can brighten a weak or forbidden transition, though not one that parity forbids.", "Spin–orbit coupling, which is left out, narrows the band gap by an estimated 0.12 eV, and may move the onsets by as much.", "The onsets share the error of HSE06's gap. In our tests on 44 magnetic insulators of 3d metals, HSE06 missed the measured gap, mostly an edge of absorption, by 0.7 eV on average, and was usually too wide.", "Coordinates of k are in the reciprocal axes of the conventional cell.", "The remaining notes are on the crystal's structure and ground state.", "In our tests on five chlorides and bromides, the gap in r²SCAN with a U was up to 1.5 eV too narrow.", "With spin–orbit coupling a gap in r²SCAN+U is usually too narrow, so it needn't be nearer the real one than the gap without.", "r²SCAN+U can choose the wrong magnetic order, or give one to a crystal that really has none."], "caution": "The crystal's structure or ground state is in some doubt; see the notes after the results.", "values": {"refractive_index_at_long_wavelengths": 2.04, "electronic_permittivity": 4.17, "refractive_index_at_589_nm": 2.12, "refractive_index_at_589_nm_by_polarisation": {"across c": 2.12, "along c": 2.11}, "birefringence_at_long_wavelengths": 0.019, "birefringence_at_589_nm": 0.018, "abbe_number": 17, "onset_of_direct_absorption_at_1_per_μm_eV": 3.41, "onset_above_band_gap_eV": 0.13, "onset_of_direct_absorption_at_10_per_μm_eV": 3.48, "direct_absorption_at_589_nm_per_μm": 0, "efficiency_of_an_ideal_solar_cell_0.5_μm_thick_by_direct_absorption_percent": 1.8}, "structure": {"cell": {"a": 6.306, "c": 11.825}, "sites": [["Ag", "2b", 0, 0, 0], ["Mn", "2c", "1/3", "2/3", 0.25], ["Ir", "2d", "2/3", "1/3", 0.25], ["Cl", "12i", 0.0217, 0.3675, 0.6346]], "relaxed_in": "r²SCAN+U (U = 1.7 eV on Mn)", "starting_structure": "a calculated one from the Alexandria database"}, "ground_state": {"method": "r²SCAN+U", "program": "dft", "energy_above_hull_meV_per_atom": 15, "magnetic_order": "antiferromagnetic", "kind_of_order_is_decided_in_this_method": false}, "notes_on_the_results": {"notes": ["Every transition is moved up by 1.15 eV, which makes the least direct gap 3.30 eV, as in HSE06. The band gap in HSE06 is 3.28 eV, and without phonons nothing is absorbed between the two.", "The transition across r²SCAN+U's least direct gap, at a point near k = (0.47, −0.21, 0.41), is forbidden or nearly so: its Kane energy 2|p|²/m is under 0.01 eV. No transition at that point up to 3.0 eV higher has a mean Kane energy of 1 eV.", "Up to 10 eV, the mean ε₂, smoothed by 0.1 eV, has peaks of 2.1 at 3.7 eV, 2.8 at 5.3 eV, 3.9 at 6.9 eV and 4.2 at 7.7 eV.", "The remaining notes are on the crystal's structure and ground state.", "The magnetic order is undecided, since the lowest states are too close to rank with confidence.", "The gap depends on the order: in r²SCAN+U and on the same k-points, another state, with a net moment of 5.0 μB per formula unit, has a gap that is 0.11 eV narrower."]}, "run_times": {"this_property": ["HSE06 single point with band energies (18 atoms, 32 k-points, bands at 4 k-points, spin-polarised): 3.6 min on 16 vCPUs (Intel Xeon).", "r²SCAN+U single point with independent-particle optics (18 atoms, 144 k-points, 189 bands, k·p interpolation between the k-points, spin-polarised): 1.9 min on 16 vCPUs (Intel Xeon).", "r²SCAN+U single point with independent-particle optics (18 atoms, 144 k-points, 1 k-point for the optics, 51 empty bands, spin-polarised): 1.8 min on 16 vCPUs (Intel Xeon).", "Together these used 2.0 vCPU-hours."]}}